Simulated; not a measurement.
{"material": "Rb2Hg7", "space_group": "P-3m1 (164)", "method": "Plane-wave PAW DFT in our DFT code, on a perfect, fully ordered crystal, which may really be disordered, or stable only at another pressure or temperature. The main method, r²SCAN, relaxed it at 0 K within its space group, and searched its primitive cell for a lower electronic or magnetic state. Its Fermi surface is in r²SCAN, PBEsol, LAK (the meta-GGA of Lebeda, Aschebrock and Kümmel), HSE06 and r²SCAN with spin–orbit coupling, all from that structure and any moments, with no further search. Spin–orbit coupling is left out unless it's named. The interpolated bands were cut into sheets at a row of energies, for a thermal mean at 295 K, and Chambers's formula was summed over the electrons' semiclassical orbits on them, without magnetic breakdown. Except in any section on phonons, the scattering isn't calculated. Every state is assumed to have either the same mean free path λ or the same relaxation time, whose size then cancels from the weak-field Hall coefficient.", "definitions": "The Hall tensor R is that of E = (R B) × J, and is negative for electrons. Its mean is a third of its trace. The Hall density is 1/|eR|, from that mean, and counts the carriers only for a single round pocket. ρλ is the resistivity times an equal path, and its mean is that of the mean conductivity. The Hall mobility is the size of the mean R over the mean resistivity, so in an anisotropic metal it mixes directions. It's left out where the anisotropy is extreme, or puts it above the mobility for every choice of axes. The ballistic conductance is per area of the named plane. x lies along a, y in the plane of a and b, and z at right angles to both.", "tests": "Our tests, as shares of a Hall tensor's largest component (or of 0.5e-10 m³/C, if that is more), for assumed scattering: in the main method, finer meshes and sheets moved about 4,000 metals' tensors at 0 K by a median 0.3%, about one in 100 by over 10%, and the worst by 56%. Our own sum over the triangles stands in for the orbits where the usual sheets failed, where ρλ differs over tenfold between directions, or where the tensors at 0 and 295 K lie very far apart. In PBEsol, VASP with BoltzTraP2 repeated 131 cells of up to 8 atoms within a median 2.5% for equal paths and 5% for equal times, though a tenth were over about 20% off, and the worst 73%. The finer settings moved the mean transverse magnetoresistance at 100 T nm by a median 0.3% of itself and up to 20%, where it's over 0.001%. HSE06's k-mesh is twice as coarse as the others', and neither it nor the phonons' meshes were tested.", "lab_check": "Our Hall coefficients missed their lab check, which was fixed beforehand for equal paths. In 15 nonmagnetic compounds at room temperature, two of them silicides and none an aluminide, the main method's differed from the measured ones by a median 59%, with one sign wrong, and 5 of 14 elements' signs were wrong too. For equal times the compounds' differed by 57%, with no sign wrong. With the phonons' own scattering they differed by 39%, with no sign wrong, in the 14 that gave a value. Most of the measurements are of films or were read off figures, and three doubtful ones were left out. Other studies of three of our worst misses, which we looked for only afterwards, differ from those used by up to tenfold and lie nearer to ours, so these figures may overstate our errors up to twofold.", "doubts": ["Some of these results are doubtful; see the notes after them."], "with_the_phonons'_scattering": "Its phonons weren't calculated, so its stability is unchecked too.", "Hall_coefficient_at_295_K_for_assumed_scattering_1e-10_m3_C": {"r²SCAN": {"equal_mean_free_paths": {"field along a": -4.45, "field along c": 2.39, "mean": -2.17}, "equal_relaxation_times": {"field along a": -3.51, "field along c": 5.25, "mean": -0.592}}, "PBEsol": {"equal_mean_free_paths": {"field along a": -3.54, "field along c": 2.91, "mean": -1.39}, "equal_relaxation_times": {"field along a": -2.64, "field along c": 6.61, "mean": 0.443}}, "LAK": {"equal_mean_free_paths": {"field along a": -6.29, "field along c": 2.4, "mean": -3.4}, "equal_relaxation_times": {"field along a": -5.47, "field along c": 6.83, "mean": -1.37}}, "HSE06": {"equal_mean_free_paths": {"field along a": -3.01, "field along c": 2.25, "mean": -1.26}, "equal_relaxation_times": {"field along a": -2.16, "field along c": 5.0, "mean": 0.229}}, "r²SCAN with spin–orbit coupling": {"equal_mean_free_paths": {"field along a": -4.03, "field along c": 2.39, "mean": -1.89}, "equal_relaxation_times": {"field along a": -2.82, "field along c": 5.94, "mean": 0.103}}}, "its_mean_for_equal_paths": {"sign": "All 5 methods with a value have it negative, though they share that assumption.", "range_across_methods_1e-10_m3_C": 2.14, "as_percent_of_their_mean_size": 110.0, "equal_times_give_the_opposite_sign_in": ["PBEsol", "HSE06", "r²SCAN with spin–orbit coupling"]}, "from_that_mean": {"r²SCAN": {"sign": "as of electrons", "Hall_density_1e22_per_cm3": 2.87, "Hall_density_per_atom": 0.902, "Hall_mobility_for_each_nm_of_path_cm2_V_s": 0.764}, "LAK": {"sign": "as of electrons", "Hall_density_1e22_per_cm3": 1.84, "Hall_density_per_atom": 0.577, "Hall_mobility_for_each_nm_of_path_cm2_V_s": 1.07}}, "by_band_in_r²SCAN_for_equal_paths": {"about": "The bands near the Fermi level, upwards in energy, but for those with next to no part. Two that a screw axis sticks together on a face of the zone count as one.", "bands": [{"percent_of_the_conductivity": 2.5, "part_of_the_mean_Hall_coefficient_1e-10_m3_C": 1.66}, {"percent_of_the_conductivity": 48.1, "part_of_the_mean_Hall_coefficient_1e-10_m3_C": 4.45}, {"percent_of_the_conductivity": 37.8, "part_of_the_mean_Hall_coefficient_1e-10_m3_C": -5.58}, {"percent_of_the_conductivity": 11.5, "part_of_the_mean_Hall_coefficient_1e-10_m3_C": -2.69}]}, "magnetoresistance": {"about": "The rise of the resistivity in a field, in % and to no finer than 0.001, for equal paths. It depends only on the field times the path. A mean is over fields and currents along x, y and z. These values have no lab check.", "transverse_mean": {"r²SCAN": {"100 T nm": 2.9, "1000 T nm": 69.0}, "PBEsol": {"100 T nm": 3.1, "1000 T nm": 71.0}, "LAK": {"100 T nm": 2.9, "1000 T nm": 64.0}, "HSE06": {"100 T nm": 3.1, "1000 T nm": 71.0}, "r²SCAN with spin–orbit coupling": {"100 T nm": 2.7, "1000 T nm": 68.0}}, "longitudinal_mean": {"r²SCAN": {"100 T nm": 1.2, "1000 T nm": 22.0}, "PBEsol": {"100 T nm": 1.3, "1000 T nm": 22.0}, "LAK": {"100 T nm": 1.1, "1000 T nm": 22.0}, "HSE06": {"100 T nm": 1.3, "1000 T nm": 22.0}, "r²SCAN with spin–orbit coupling": {"100 T nm": 1.1, "1000 T nm": 20.0}}, "in_r²SCAN_at_100_T_nm": {"field along x": {"current along x": 1.5, "current along y": 3.1, "current along z": 1.1}, "field along y": {"current along x": 3.2, "current along y": 1.5, "current along z": 1.1}, "field along z": {"current along x": 4.5, "current along y": 4.5, "current along z": 0.8}}}, "Fermi_surface": {"r²SCAN": {"rho_lambda_1e-16_ohm_m2": {"along a": 28.9, "along c": 27.5, "mean": 28.4}, "mean_speed_1e5_m_s": 7.15, "ballistic_conductance_1e15_S_m2": {"(0001)": 0.255, "(10-10)": 0.256, "(11-20)": 0.261, "(10-11)": 0.268}}, "PBEsol": {"rho_lambda_1e-16_ohm_m2": {"along a": 27.7, "along c": 26.7, "mean": 27.4}, "mean_speed_1e5_m_s": 7.16, "ballistic_conductance_1e15_S_m2": {"(0001)": 0.264, "(10-10)": 0.267, "(11-20)": 0.272, "(10-11)": 0.278}}, "LAK": {"rho_lambda_1e-16_ohm_m2": {"along a": 33.0, "along c": 29.4, "mean": 31.7}, "mean_speed_1e5_m_s": 6.79, "ballistic_conductance_1e15_S_m2": {"(0001)": 0.234, "(10-10)": 0.226, "(11-20)": 0.23, "(10-11)": 0.242}}, "HSE06": {"rho_lambda_1e-16_ohm_m2": {"along a": 26.5, "along c": 26.3, "mean": 26.5}, "mean_speed_1e5_m_s": 8.15, "ballistic_conductance_1e15_S_m2": {"(0001)": 0.269, "(10-10)": 0.278, "(11-20)": 0.283, "(10-11)": 0.288}}, "r²SCAN with spin–orbit coupling": {"rho_lambda_1e-16_ohm_m2": {"along a": 28.4, "along c": 27.1, "mean": 28.0}, "mean_speed_1e5_m_s": 6.86, "ballistic_conductance_1e15_S_m2": {"(0001)": 0.258, "(10-10)": 0.26, "(11-20)": 0.265, "(10-11)": 0.274}}}, "at_0_K": {"Hall_coefficient_1e-10_m3_C": {"r²SCAN": {"equal_mean_free_paths": {"field along a": -4.46, "field along c": 2.41, "mean": -2.17}, "equal_relaxation_times": {"field along a": -3.58, "field along c": 5.1, "mean": -0.686}}}, "largest_change_of_a_component_with_finer_meshes_and_sheets_in_r²SCAN": {"equal_mean_free_paths": {"1e-10_m3_C": 0.008, "percent_of_the_largest_component": 0.2}, "equal_relaxation_times": {"1e-10_m3_C": 0.008, "percent_of_the_largest_component": 0.2}}}, "copper_calculated_likewise": {"Hall_coefficient_at_295_K_1e-10_m3_C": {"with_the_phonons'_scattering": {"r²SCAN": -0.399, "PBEsol": -0.389, "RPBE": -0.477}, "equal_mean_free_paths": {"r²SCAN": -0.357, "PBEsol": -0.358, "LAK": -0.35, "HSE06": -0.375}, "equal_relaxation_times": {"r²SCAN": -0.452, "PBEsol": -0.453, "LAK": -0.444, "HSE06": -0.472}}, "transverse_magnetoresistance_at_100_T_nm_percent": {"r²SCAN": 0.027, "PBEsol": 0.027, "LAK": 0.027, "HSE06": 0.028}}, "structure_in_r²SCAN": {"conventional_cell": {"lengths_A": [7.0543, 7.0543, 6.5596], "angles_deg": [90.0, 90.0, 120.0]}, "primitive_vectors_A": [[7.0543, 0.0, 0.0], [-3.5271, 6.1092, 0.0], [0.0, 0.0, 6.5596]], "fractional_sites": [["Rb", 0.3333, 0.6667, 0.1556], ["Rb", 0.6667, 0.3333, 0.8444], ["Hg", 0.0, 0.0, 0.0], ["Hg", 0.1802, 0.8198, 0.6643], ["Hg", 0.1802, 0.3605, 0.6643], ["Hg", 0.6395, 0.8198, 0.6643], ["Hg", 0.8198, 0.1802, 0.3357], ["Hg", 0.3605, 0.1802, 0.3357], ["Hg", 0.8198, 0.6395, 0.3357]]}, "notes_on_the_results": {"doubts": ["In r²SCAN its bands' parts of the mean Hall coefficient for equal paths nearly cancel, so unequal scattering could change even its sign."]}, "run_times": ["r²SCAN relaxation of the crystal, with a search for lower electronic states, in our DFT code (9 atoms): 74 s on 32 vCPUs (AMD EPYC).", "r²SCAN Fermi sheets at 295 K, with their orbits in a magnetic field, in our DFT code (9 atoms): 172 s on 16 vCPUs (AMD EPYC).", "r²SCAN Fermi sheets at 0 K, with their orbits in a magnetic field, in our DFT code, 2 runs (9 atoms): 55 to 77 s each on 16 vCPUs (AMD EPYC, Intel Xeon).", "PBEsol Fermi sheets at 295 K, with their orbits in a magnetic field, in our DFT code (9 atoms): 223 s on 16 vCPUs (Intel Xeon).", "LAK Fermi sheets at 295 K, with their orbits in a magnetic field, in our DFT code (9 atoms): 100 s on 16 vCPUs (AMD EPYC).", "HSE06 Fermi sheets at 295 K, with their orbits in a magnetic field, in our DFT code (9 atoms): 178 s on 16 vCPUs (Intel Xeon).", "r²SCAN with spin–orbit coupling Fermi sheets at 295 K, with their orbits in a magnetic field, in our DFT code (9 atoms): 397 s on 16 vCPUs (Intel Xeon)."]}